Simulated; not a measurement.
{"formula": "RbTlSrCl6", "space_group": "P-31c", "property": "band gap", "method": {"name": "HSE06, without phonons or spin–orbit coupling, but for the values that name the coupling", "program": "dft", "known_error": "In our tests on 150 semiconductors to which it gave 1 to 4 eV, HSE06 missed the measured gap by 0.3 eV on average, and was up to about 1 eV too narrow in ionic ones."}, "notes": ["The change that spin–orbit coupling makes to the gap is from HSE06 made self-consistent with it."], "values": {"band_gap_eV": 3.91, "gap_type": "direct", "valence_top_at": "Γ", "conduction_bottom_at": "Γ", "least_direct_gap_eV": 3.91, "band_gap_with_spin_orbit_eV": 3.91, "least_direct_gap_with_spin_orbit_eV": 3.91}, "structure": {"cell": {"a": 7.239, "c": 13.217}, "sites": [["Rb", "2b", 0, 0, 0], ["Tl", "2c", "1/3", "2/3", 0.25], ["Sr", "2d", "2/3", "1/3", 0.25], ["Cl", "12i", 0.0296, 0.387, 0.1347]], "relaxed_in": "r²SCAN+rVV10", "starting_structure": "a calculated one from the Alexandria database"}, "ground_state": {"method": "r²SCAN+rVV10", "program": "dft", "energy_above_hull_meV_per_atom": 55, "band_gap_eV": 3.06, "band_gap_with_spin_orbit_eV": 3.07, "magnetic_order": "none"}, "run_times": {"this_property": ["HSE06 single point with band energies, 2 runs (18 atoms, 12 k-points): 26 s (bands at 1 k-point) and 39 s (bands at 3 k-points) on 16 vCPUs (Intel Xeon).", "HSE06+SOC single point with band energies (18 atoms, 12 k-points, bands at 1 k-point): 97 s on 32 vCPUs (Intel Xeon).", "Together these used 69 vCPU-minutes."]}}